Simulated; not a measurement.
{"formula": "ZrIrCu", "space_group": "Cmcm", "property": "relaxed structure and formation energy", "method": {"name": "r²SCAN", "program": "dft", "known_error": "On alloys and other crystals with few anions or none in our tests, it missed measured formation enthalpies by 0.05 eV per atom and volumes by 1.5% on average. Its competing phases and elements may have used any of our builds. Put on one zero, their energies agreed within 0.13 meV per atom in nine of ten, but about one magnetic run in fifty ended in another state."}, "notes": ["A learned potential took the relaxation's first steps, and DFT finished it. No distortion of lower symmetry was looked for, except any that an order of spins or orbitals brings, so the crystal may be unstable against one.", "The values with spin–orbit coupling rest on a further run, with no atom moved. All the others leave it out.", "The hull is built from a list of measured and predicted phases of these elements, in the same method. Most of those were relaxed by a learned potential and then loosely by DFT, which in a few left the potential's cell as it was.", "In our tests the cohesive energies of 22 transition metals missed by 0.4 eV per atom on average, and a compound carries its elements' errors in proportion.", "The states at the Fermi level are averaged over about 0.1 eV.", "The formation energy is relative to ω-Zr (lower in r²SCAN than its usual form), fcc Ir and fcc Cu.", "Our list of phases has no other structure of this formula, so none was compared."], "structure": {"cell": {"a": 4.193, "b": 9.189, "c": 5.092}, "sites": [["Zr", "4c", 0, 0.2885, 0.25], ["Ir", "4c", 0, 0.5993, 0.25], ["Cu", "4a", 0, 0, 0]], "relaxed_in": "r²SCAN", "before_relaxation": {"source": "a calculated one from the Alexandria database", "space_group": "Cmcm", "cell": {"a": 4.235, "b": 9.24, "c": 5.135}, "sites": [["Zr", "4c", 0, 0.2878, 0.25], ["Ir", "4c", 0, 0.5993, 0.25], ["Cu", "4a", 0, 0, 0]]}}, "values": {"formation_energy_eV_per_atom": -0.649, "energy_above_hull_meV_per_atom": 0, "cohesive_energy_eV_per_atom": 6.22, "band_gap_eV": 0.0, "states_at_fermi_level_per_eV_per_atom": 0.59, "unenhanced_sommerfeld_coefficient_mJ_per_K2_per_mol_of_atoms": 1.38, "density_g_per_cm3": 11.75, "volume_Å3_per_atom": 16.35, "magnetic_order": "none", "formation_energy_with_spin_orbit_eV_per_atom": -0.644, "band_gap_with_spin_orbit_eV": 0.0, "states_at_fermi_level_with_spin_orbit_per_eV_per_atom": 0.59, "dimensions_of_bonding": 3, "is_polar": false, "nearest_neighbours_Å": {"Cu–Cu": 2.55, "Ir–Cu": 2.62, "Zr–Ir": 2.72}, "neighbours": {"Zr": "5 Ir (2 at 2.72, 2 at 2.75 and 1 at 2.86 Å), 6 Cu (2 at 2.94 and 4 at 3.13 Å) and 4 Zr at 3.37 Å", "Ir": "4 Cu at 2.62 Å, 5 Zr (2 at 2.72, 2 at 2.75 and 1 at 2.86 Å) and 2 Ir at 3.13 Å", "Cu": "2 Cu at 2.55 Å, 4 Ir at 2.62 Å and 6 Zr (2 at 2.94 and 4 at 3.13 Å)"}, "lowest_mixture_of_other_formulas": [{"formula": "ZrIr", "space_group": "Cmcm", "share_of_atoms": 0.667, "formation_energy_eV_per_atom": -0.972, "structure_is_from": "the Materials Project"}, {"formula": "Cu", "share_of_atoms": 0.333}], "energy_above_that_mixture_meV_per_atom": -1}, "notes_on_the_results": {"notes": ["The relaxed crystal is itself among the listed phases, one from Alexandria.", "No lower state came from starting with parallel or opposed spins."]}, "run_times": {"relaxation_and_ground_state": ["The learned potential PET-MAD, first guess at the structure, which DFT may not use (6 atoms): 17 s on 4 vCPUs (AMD EPYC).", "r²SCAN single point, 10 runs: from 5 s (6 atoms, 420 k-points, light settings) to 40 s (12 atoms, 160 k-points, spin-polarised, light settings) on 4 vCPUs (Intel Xeon), summing to 3.4 min.", "r²SCAN single point (6 atoms, 320 k-points, spin-polarised, light settings): 3 s on one H100 GPU.", "r²SCAN single point, 2 runs (12 atoms, spin-polarised, light settings): 17 s (210 k-points) and 20 s (192 k-points) on 16 vCPUs (AMD EPYC).", "r²SCAN relaxation, 2 runs (6 atoms, 5 steps): 15 s (384 k-points) and 22 s (960 k-points) on 4 vCPUs (Intel Xeon 6975P-C).", "r²SCAN single point with band energies (6 atoms, 480 k-points, bands at 374 k-points): 33 s on 4 vCPUs (Intel Xeon Platinum 8175M).", "r²SCAN single point with density of states (6 atoms, 300 k-points, 2,400-point k-mesh for the density of states): 12 s on 4 vCPUs (Intel Xeon 6975P-C).", "r²SCAN+SOC single point with density of states (6 atoms, 300 k-points, 2,400-point k-mesh for the density of states): 43 s on 4 vCPUs (Intel Xeon 6975P-C).", "Together these used 33 vCPU-minutes and 3 s of an H100."]}}